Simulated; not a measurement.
{"formula": "YCuTe2", "space_group": "P3m1", "property": "point defect", "of": {"defect": "Y on Cu's site"}, "method": {"name": "r²SCAN+rVV10 supercell at one k-point, searched from several starting structures in PBEsol, corrected for its size, and set against HSE06's band edges", "program": "VASP 6.6.1, with our DFT code for the band edges and the permittivity, and pydefect 0.10.1 for the correction"}, "notes": ["Charges from +2 to 0 were calculated, in a supercell of 48 atoms whose images lie 11.0 Å apart. There, at one mean-value k-point, away from Γ, VASP relaxed 13 defect structures with PBEsol, and then, with r²SCAN+rVV10, the best at each charge that the defect held. A relaxation stops, often at its first step in the second functional, once it is predicted to gain under 4 meV more in the first or 8 meV in the second, and that gain is counted. One that runs out of steps may have up to 50 meV left. The size correction (after Kumagai and Oba) uses a static permittivity of 13.5 to 18.2 by axis.", "The remaining notes are on the crystal's structure and ground state.", "r²SCAN+rVV10 puts Cu's and Ag's filled d levels too high, so such a compound's gap is typically 0.6 to 1.1 eV too narrow, and can close.", "With spin–orbit coupling a gap in r²SCAN+rVV10 is usually too narrow, so it needn't be nearer the real one than the gap without."], "caution": "Some of these results are doubtful; see the notes after them.", "values": {"host_band_gap_eV": 1.13, "stable_charges": [2, 1, 0], "further_charges_may_be_stable": true, "transition_levels": [{"charges": "+2/+1", "above_valence_band_eV": 0.58, "below_conduction_band_eV": 0.54}, {"charges": "+1/0", "above_valence_band_eV": null, "below_conduction_band_eV": null}], "formation_energy_with_fermi_level_at_valence_band_top_eV": {"+2": 0.87, "+1": 1.45, "0": null}, "formation_energy_with_fermi_level_in_mid_gap_eV": 2.0, "growth_for_these_energies": {"favours_the_defect": "most", "chemical_potentials_from_elements_at_0_K_eV": {"Y": -3.92, "Cu": 0.0}, "in_equilibrium_with": ["the phases into which the crystal would decompose, in its place", "elemental Cu", "solid Cu₇Te₄ from OQMD", "solid Y₂Te₃ from the Materials Project"]}, "unpaired_electrons": {"+2": 0, "+1": 1}, "capture_of_a_carrier": {"charge_before": 1, "captures": "hole", "zero_phonon_line_eV": 0.58, "relaxation_energy_eV": 0.18, "mean_phonon_energy_meV": 17, "huang_rhys_factor": 10.6, "classical_barrier_to_nonradiative_capture_eV": 0.23, "emission_peak_if_radiative_eV": 0.4, "emission_width_at_300_K_eV": 0.23}}, "structure": {"cell": {"a": 4.323, "c": 6.856}, "sites": [["Y", "1a", 0, 0, 0], ["Cu", "1b", "1/3", "2/3", 0.3732], ["Te", "1b", "1/3", "2/3", 0.7523], ["Te", "1c", "2/3", "1/3", 0.2771]], "relaxed_in": "r²SCAN+rVV10", "starting_structure": "a calculated one from the Open Quantum Materials Database"}, "ground_state": {"method": "r²SCAN+rVV10", "program": "our DFT code", "energy_above_hull_meV_per_atom": 29, "magnetic_order": "none"}, "notes_on_the_results": {"notes": ["Aligned by the mean electrostatic potential, HSE06's valence-band top lies 0.28 eV below r²SCAN+rVV10's, and its conduction-band bottom 0.09 eV above r²SCAN+rVV10's, whose gap is 0.76 eV with the supercell's settings. These values leave out spin–orbit coupling, which narrows the ground state's gap by 0.23 eV. Unless it is said below, a deep level stays put while those edges move, so its depth changes by that edge's shift.", "The level (+1/0) isn't given: a further electron may well be held like the one before it, but this method can't show how deeply. It isn't known whether the defect can turn negative.", "At a charge of +2, it has 6 Te at 2.89 to 3.16 Å and 2 Cu at 2.93 Å, where Cu had 4 Te at 2.59 Å (of which 1 Te is now 4.99 Å away), and lies 2.5 Å off the site. At a charge of +1, with one unpaired electron and 72% of the atoms' spin on three Y, it has 2 Cu at 2.93 Å, 6 Te at 2.93 to 3.13 Å and 2 Y at 3.46 to 3.71 Å, where Cu had 4 Te at 2.59 Å and 1 Y at 3.57 Å (of which 1 Te is now 5.01 Å away), and lies 2.5 Å off the site.", "These energies put the crystal 29 meV per atom above its competing phases of other formulas, which is within the functional's error, so it is taken as level with them, which narrows the chemical potentials' range or fixes them.", "At a charge of +1 the defect can capture a hole from the valence-band top, which frees 0.58 eV. The atoms then move, by 2.8 amu^½ Å in mass-weighted distance, and give 0.18 eV to phonons, so the emission peaks at 0.40 eV. Of that relaxation, 0.05 eV is the correction for the cell's size, mostly for the ions' polarisation beyond it. The motion and its forces are only those within the cell. By the forces that set off that motion, the phonons' mean energy is 17 meV, and so the Huang–Rhys factor is 11. That makes the band 0.13 eV wide at half its height in the cold, and 0.23 eV at 300 K. The two states' parabolas cross 0.23 eV up, which is the classical barrier to capture without light. Any error in HSE06's gap passes into these energies. Stiff modes rule the phonons' mean energy, so the Huang–Rhys factor is a lower bound. In our tests in GaN, this method's emission peaks were 0.15 to 0.9 eV too low.", "These further numbers aren't settled. By r²SCAN+rVV10's own states, at +2, +1 and 0, (+1/0) lies 0.02 eV inside the conduction band. A carrier in a wide orbital is counted from its band edge there, and moves with it from r²SCAN to HSE06. The energy of so spread an electron depends on the cell. At its one k-point, the perfect crystal's lowest empty level lies 0.32 eV above the conduction-band bottom.", "These numbers aren't settled, and are only for information. With the Fermi level at the valence-band top, the formation energy came out at 2.55 eV or less at a charge of 0. A bound isn't a run's energy, but that of the next charge with a weakly bound carrier added.", "At a charge of +2 and +1 it has moved so far that it is really an interstitial beside a vacancy. Only the nearest neighbours are listed, so longer bonds may be left out. Where Y has a partly filled d shell, its levels are less sure, since r²SCAN misplaces such a shell.", "The remaining notes are on the crystal's structure and ground state.", "Another structure of this formula, one from the Materials Project in space group P2/m, lies 7 meV per atom below the crystal."], "on_the_method": {"known_error": "This sort of defect wasn't checked systematically, but donors' levels deeper than 0.1 eV were 0.4 eV from measured ones on average, and anion vacancies' 0.6 eV; formation energies were 0.5 eV off for Schottky and Frenkel pairs, nearly all in halides, and a like calculation of neutral oxygen vacancies was 0.8 eV off."}}, "run_times": {"this_property": ["Our DFT code, r²SCAN single point, 2 runs (4 atoms): 6 s (108 k-points) and 9 s (450 k-points) on 4 vCPUs (AMD EPYC).", "Our DFT code, r²SCAN single point with band energies, 3 runs (4 atoms, 243 k-points): from 10 s (bands at 12 k-points) to 15 s (bands at 142 k-points) on 4 vCPUs (AMD EPYC), summing to 36 s.", "Our DFT code, HSE06 single point with band energies (4 atoms, 196 k-points, bands at 3 k-points): 43 s on 16 vCPUs (AMD EPYC).", "Our DFT code, HSE06 single point (4 atoms, 196 k-points): 27 s on 16 vCPUs (AMD EPYC).", "Our DFT code, r²SCAN single point with band energies (4 atoms, 240 k-points, bands at 4 k-points): 5 s on 4 vCPUs (AMD EPYC).", "Our DFT code, r²SCAN DFPT Γ-point phonons, permittivity and Born charges with their ground state (4 atoms, 196 k-points, 700-point k-mesh for the density and further k-points of its own for the field's response): 81 s on 4 vCPUs (AMD EPYC).", "pydefect, finite-size charge corrections, 10 runs: 2 to 4 s each on 4 vCPUs (Intel Xeon), summing to 22 s.", "Its runs, timed or not, include those on the perfect crystal, and any on an element, but not those behind its hull of competing phases."]}}